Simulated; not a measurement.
{"formula": "Na5Gd4Si4O16F", "space_group": "I-4", "property": "electric field gradients and quadrupole couplings", "method": {"name": "r²SCAN", "program": "dft", "known_error": "In our tests on 74 crystals, none a known magnet or with a U, 83 quadrupole couplings lay typically 10% from the measured ones, but small ones can be far off, and in four salts with nearly degenerate d orbitals Fe's Mössbauer splittings were mostly 1.6 to 3 times too large."}, "notes": ["The gradients are for atoms at rest. Vzz is the tensor's principal value of largest size. A coupling is the size of eQVzz/h, for the isotope's tabulated quadrupole moment Q (Stone, IAEA, INDC(NDS)-0833, 2021). A site's number counts its element's sites in the structure's order.", "Spin–orbit coupling is left out, which can move the gradients at and beside Gd. In our tests it moved some heavy elements' by next to nothing, and Bi's in Bi₂Se₃ by over half.", "The gradient at Gd is less sure than the known error says: in our tests on three metals, Gd's was 0.4 to 1.6 times the measured one.", "The gradients are those of the magnetic state, whose order, uneven filling of the orbitals or slight distortion can give a site a gradient or an asymmetry that the structure's symmetry forbids. Where it makes a site's atoms differ, the largest is given. An NQR line leaves out the hyperfine field of that order, which would split it.", "The remaining notes are on the crystal's structure and ground state.", "The gap in r²SCAN is typically 20 to 30% too narrow, by our tests.", "r²SCAN can choose the wrong magnetic order, or give one to a crystal that really has none."], "caution": "The crystal's structure or ground state is in some doubt; see the notes after the results.", "values": {"sites": {"Na1": {"Vzz_1e21_V_per_m2": -0.042, "asymmetry": 0.0, "Vzz_axis": "along c (towards a neighbouring F)", "isotope": "23Na", "quadrupole_coupling_size_MHz": 0.106, "highest_NQR_line_MHz": 0.053}, "Na2": {"Vzz_1e21_V_per_m2": -0.92, "asymmetry": 0.55, "Vzz_axis": "towards a neighbouring O", "isotope": "23Na", "quadrupole_coupling_size_MHz": 2.32, "highest_NQR_line_MHz": 1.22}, "Gd": {"Vzz_1e21_V_per_m2": -12.7, "asymmetry": 0.47, "isotope": "155Gd", "quadrupole_coupling_size_MHz": 389, "highest_NQR_line_MHz": 201}, "Si": {"Vzz_1e21_V_per_m2": 1.11, "asymmetry": 0.27}, "O1": {"Vzz_1e21_V_per_m2": 3.72, "asymmetry": 0.23, "isotope": "17O", "quadrupole_coupling_size_MHz": 2.31, "highest_NQR_line_MHz": 0.684}, "O2": {"Vzz_1e21_V_per_m2": 3.86, "asymmetry": 0.24, "isotope": "17O", "quadrupole_coupling_size_MHz": 2.39, "highest_NQR_line_MHz": 0.709}, "O3": {"Vzz_1e21_V_per_m2": 3.41, "asymmetry": 0.57, "isotope": "17O", "quadrupole_coupling_size_MHz": 2.11, "highest_NQR_line_MHz": 0.6}, "O4": {"Vzz_1e21_V_per_m2": 3.55, "asymmetry": 0.57, "isotope": "17O", "quadrupole_coupling_size_MHz": 2.2, "highest_NQR_line_MHz": 0.624}, "F": {"Vzz_1e21_V_per_m2": -3.85, "asymmetry": 0.0}}}, "structure": {"cell": {"a": 11.689, "c": 5.439}, "sites": [["Na", "2a", 0, 0, 0], ["Na", "8g", 0.0889, 0.3943, 0.4875], ["Gd", "8g", 0.1159, 0.8169, 0.4768], ["Si", "8g", 0.1031, 0.2474, 0.9893], ["O", "8g", 0.0345, 0.2101, 0.7413], ["O", "8g", 0.0482, 0.1851, 0.2287], ["O", "8g", 0.1079, 0.386, 0.0217], ["O", "8g", 0.2032, 0.7658, 0.062], ["F", "2b", 0, 0, 0.5]], "relaxed_in": "r²SCAN", "starting_structure": "a calculated one from the Materials Project"}, "ground_state": {"method": "r²SCAN", "program": "dft", "energy_above_hull_meV_per_atom": 0, "magnetic_order": "antiferromagnetic", "kind_of_order_is_decided_in_this_method": false}, "notes_on_the_results": {"notes": ["The remaining notes are on the crystal's structure and ground state.", "The magnetic order is undecided, since the lowest states are too close to rank with confidence."]}, "run_times": {"this_property": ["r²SCAN single point with electric field gradients (30 atoms, 160 k-points, spin-polarised): 93 s on 16 vCPUs (AMD EPYC)."]}}